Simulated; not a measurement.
{"formula": "MgCd2S3", "space_group": "Imm2", "property": "point defect", "of": {"defect": "interstitial S"}, "method": {"name": "HSE06 supercell at one k-point, with the atoms held where r²SCAN left them after a search in PBEsol, and corrected for its size", "program": "VASP 6.6.1, with our DFT code for the band gap and the permittivities, and pydefect 0.10.1 for the correction", "known_error": "This sort of defect wasn't checked systematically, but donors' levels deeper than 0.1 eV were 0.3 eV from measured ones on average, and anion vacancies' 0.5 eV."}, "notes": ["Charges from +4 to −2 were calculated, in a supercell of 48 atoms whose images lie 10.1 Å apart. There, at one mean-value k-point, away from Γ, VASP relaxed 25 defect structures with PBEsol, and then, with r²SCAN, the best at each charge that the defect held. A relaxation stops, often at its first step in the second functional, once it is predicted to gain under 4 meV more in the first or 8 meV in the second, and that gain is counted. One that runs out of steps may have up to 50 meV left. The size correction (after Kumagai and Oba) uses a static permittivity of 7.9 to 8.0 by axis.", "VASP then ran HSE06 on six of the defect's structures and on the perfect cell, with the atoms held. Those are the states that were stable in r²SCAN or might become so, and the hybrid hasn't tested any other charge. The valence-band top is the perfect cell's highest level, moved by r²SCAN's step from its k-point to the true top, and the gap of 2.8 eV is HSE06's by our DFT code.", "Each charge's spin was chosen at a k-point that splits degenerate levels, and in PBEsol unless another came close there, so a higher one may be the true one. Only its likeliest places were calculated, so a lower one may have been missed. Only the nearest neighbours are listed, so longer bonds may be left out.", "The remaining notes are on the crystal's structure and ground state.", "The gap in r²SCAN is typically 20 to 30% too narrow, by our tests."], "caution": "Some of these results are doubtful; see the notes after them.", "structure": {"cell": {"a": 4.107, "b": 12.308, "c": 5.796}, "sites": [["Mg", "2a", 0, 0, 0], ["Cd", "4d", 0, 0.3347, 0.0031], ["S", "2b", 0, 0.5, 0.2676], ["S", "4d", 0, 0.162, 0.2444]], "relaxed_in": "r²SCAN", "starting_structure": "a calculated one from the Alexandria database"}, "values": {"host_band_gap_eV": 2.78, "stable_charges": [2, 1, 0], "transition_levels": [{"charges": "+2/+1", "above_valence_band_eV": 0.01, "below_conduction_band_eV": 2.77}, {"charges": "+1/0", "above_valence_band_eV": 0.63, "below_conduction_band_eV": 2.15}]}, "ground_state": {"method": "r²SCAN", "program": "our DFT code", "energy_above_hull_meV_per_atom": 12, "magnetic_order": "none"}, "notes_on_the_results": {"notes": ["As the Fermi level rises through the gap, the defect's charge goes from +2 to +1, then 0. (+2/+1) lies 0.01 eV above the valence-band top and 2.77 eV below the conduction-band bottom. (+1/0) lies 0.63 eV above the valence-band top and 2.15 eV below the conduction-band bottom. No negative state was found to be stable in the gap (though the crossing (0/−2) lies only 0.32 eV inside the conduction band).", "Counting from the valence-band top, the study from r²SCAN's energies, in the same gap, has (+1/0) at 0.66 eV.", "At a charge of 0, it has 1 S at 2.11 Å and 2 Mg at 2.36 to 2.52 Å, and one S atom has moved 1.0 Å away from it. At a charge of +1, with one unpaired electron and 76% of the atoms' spin on two S, it has 1 S at 2.01 Å and 1 Mg at 2.45 Å, and one S atom has moved 1.0 Å away from it. At a charge of +2, it has 2 S at 2.12 Å.", "That near the valence-band top, and at so high a charge, (+2/+1) may not lie in the gap at all, given the error of the correction for the cell's size.", "HSE06 often makes so wide a gap too narrow, by a few tenths of an eV or, in the widest, by over 2 eV, so levels may lie further from one edge or both than is given, and one just inside the true gap may be missed.", "Another form of this crystal is 5 meV per atom lower, so this one may be unstable to a distortion that this supercell can't hold."]}, "run_times": {"this_property": ["Our DFT code, r²SCAN single point (6 atoms, 64 k-points): 7 s on 4 vCPUs (AMD EPYC).", "Our DFT code, HSE06 single point (6 atoms, 72 k-points): 27 s on 16 vCPUs (AMD EPYC).", "Our DFT code, r²SCAN single point with band energies (6 atoms, 135 k-points, bands at 4 k-points): 7 s on 4 vCPUs (AMD EPYC).", "Our DFT code, r²SCAN DFPT Γ-point phonons, permittivity and Born charges with their ground state (6 atoms, 120 k-points, further k-points of its own for the field's response): 30 s on 16 vCPUs (AMD EPYC).", "pydefect, finite-size charge corrections, 32 runs: 2 to 3 s each on 4 vCPUs (AMD EPYC), summing to 74 s.", "Its runs, timed or not, include those on the perfect crystal, and the semilocal search for the defect's structures."]}}